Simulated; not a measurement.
{"formula": "HfTiCu3", "space_group": "P4/nmm", "property": "plasma frequency and Fermi velocity", "method": {"name": "r²SCAN", "program": "The DFT code and BoltzTraP2 26.3.1", "known_error": "In our tests on 28 metals, its plasma frequencies missed the measured ones by 13% in the median and were mostly too high, most of all in the magnets Fe and FeSn, at 1.7 and 2.6 times the measured."}, "notes": ["BoltzTraP2 interpolated the bands from 363 irreducible k-points. The sums over the Fermi surface are at 300 K, without spin–orbit coupling. The plasma frequency is Drude's, unscreened. All electrons are taken to have one mean free path λ, which isn't calculated. Correlations that make electrons heavier are left out.", "These are the figures of the magnetic order that is given, and can change much with that order."], "caution": "The crystal's structure or ground state is in some doubt; see the notes after the results.", "structure": {"origin_choice": 2, "cell": {"a": 3.197, "c": 14.257}, "sites": [["Hf", "2c", 0.25, 0.25, 0.1506], ["Ti", "2c", 0.25, 0.25, 0.5583], ["Cu", "2c", 0.25, 0.25, 0.3437], ["Cu", "2c", 0.25, 0.25, 0.743], ["Cu", "2c", 0.25, 0.25, 0.9584]], "relaxed_in": "r²SCAN", "starting_structure": "a calculated one, made by putting other elements into a structure from the Materials Project or the Crystallography Open Database and relaxing it with the learned potential PET-OMat"}, "values": {"plasma_frequency_eV": 3.15, "rms_fermi_velocity_1e5_m_per_s": 4.38, "resistivity_times_mean_free_path_1e-16_ohm_m2": 22.7, "lowest_plasma_frequency_eV": 1.9, "highest_plasma_frequency_eV": 3.61, "resistivity_times_mean_free_path_along_best_axis_1e-16_ohm_m2": 17.2, "resistivity_times_mean_free_path_along_worst_axis_1e-16_ohm_m2": 64.0}, "ground_state": {"method": "r²SCAN", "program": "dft", "energy_above_hull_meV_per_atom": 34, "magnetic_order": "antiferromagnetic", "kind_of_order_is_decided_in_this_method": false}, "notes_on_the_results": {"notes": ["The plasma frequency is 3.61 eV in the ab plane and 1.90 along c, with a root mean square of 3.15. On their own k-mesh, these sums have 0.29 states per eV and atom at the Fermi level.", "The resistivity times λ is 17.2 × 10⁻¹⁶ Ω m² in the ab plane and 64.0 along c, with a harmonic mean of 22.7.", "The remaining notes are on the crystal's structure and ground state.", "The magnetic order is undecided, since the lowest states are too close to rank with confidence. Only some starts reach its moments, and DFT often gives such a metal moments that the real one lacks, so this one's may not be real."]}, "run_times": {"this_property": ["r²SCAN single point with band energies, 5 runs (10 atoms, 676 k-points, spin-polarised): from 19 s (bands at 63 k-points) to 59 s (bands at 320 k-points) on 16 vCPUs (AMD EPYC), summing to 3.6 min.", "BoltzTraP2, band interpolation and Boltzmann transport, 3 runs (10 atoms, 12 bands): from 4 s (63 irreducible k-points) to 5 s (363 irreducible k-points) on 4 vCPUs (AMD EPYC), summing to 13 s.", "Together these used 58 vCPU-minutes."]}}